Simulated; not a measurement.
{"title": "A matched pair for the selective deposition of HfO₂: HfCl₄, with no inhibitor, on TiN(100) and on SiO₂", "precursor": "HfCl₄ [hafnium tetrachloride]", "series": ["Selective deposition: HfCl₄ [hafnium tetrachloride], with no inhibitor, on two surfaces. The first is each member in turn, and the second is amorphous SiO₂ with 4.1 OH per nm²", "Selective deposition: each precursor, with no inhibitor, on two surfaces. The first is bare TiN(100), and the second is amorphous SiO₂ with 4.1 OH per nm²"], "method": "Plane-wave PAW DFT, on periodic slabs. Learned potentials quenched any glass and proposed the poses and paths, and r²SCAN+rVV10 refined the lowest, so it gives the structures, bond lengths and charges. The other functionals' energies are single points on those structures, with hybrids only where the slab has a gap. A lower pose or path may exist, and only a few sorts of first reaction were searched.", "known_errors": "Such calculations failed our test of whether they predict a measured selectivity. A kinetic rule, which we fixed beforehand, turned their energies into a call of growth on one surface, on the other, or with no selectivity. It was right for 22 of 50 published cases (44%), where always saying “no selectivity” is right for 25. Of the 25 selective cases it got 6 and had 3 backwards, and it called 9 of the other 25 selective. Where all the functionals agreed it was right for 19 of 38. On 24 further cases it got 11, as does that same guess. This tests the slabs, the energies and that rule together, and says nothing of any one energy's accuracy. The simpler comparisons of rates that are given here weren't tested themselves, and neither they nor the methods' agreement should be read as a forecast of whether or where a film grows. Each surface is one small, ideal patch, which is taken to stay as it is. A rate is that of the most reactive site that was found, however scarce, so a face with few such sites can seem as reactive as one with many. Steps, grain boundaries, dirt, later reactions, the precursor's decomposition in the gas and the growth of nuclei are left out, so a ratio of first steps' rates isn't a film's selectivity. This method's transition states missed our check against measurements: r²SCAN+rVV10 put 18 of 19, mostly of small molecules on silicon and metals, lower against the gas than experiments do, and was off by 0.38 eV on average (76% of their mean size, or 3.7 decades in a rate at 250 °C), and rev-vdW-DF2 by 0.30 eV (59%). A second check judged r²SCAN+rVV10's mean errors by pass marks that we fixed beforehand. Its measurements are mostly of small molecules, and its desorptions mostly of weakly bound ones, near 200 K. The 55 free-energy barriers to desorption from metals were 22% off, mostly too high, which passes, but is no better than guessing one value for all (rev-vdW-DF2 was 30% off, mostly too low, and misses). Without Au and Ag r²SCAN+rVV10's error is 32%, which would miss. The 31 on bare oxides and graphite were 18% off, which passes (rev-vdW-DF2 was 29% off, and misses). The 20 prefactors of desorption were 1.5 decades off, mostly too high, which only just passes, but is no better than guessing one value for all. The 16 free-energy barriers to a first reaction on metals were 26% off, mostly too low, which misses (rev-vdW-DF2 was 26% off, mostly too low, and misses). The 14 free-energy barriers to a layer's decomposition on metals were 51% off, mostly too high, which misses, and is no better than guessing one value for all (rev-vdW-DF2 was 50% off, and misses). The worst was four times too high, in a perfect layer that left its fragments no free site, and 3 more layers gave no value. The 10 chances that a precursor reacts at a collision were 4.2 decades off, too high in 8, which misses, and is no better than guessing one value for all (rev-vdW-DF2 was 4.0 decades off, too high in 8, and misses). About half of those references are our estimates from the dose that saturates a face, whereas the calculation is for its best site. The 12 chances that H₂ or CH₄ reacts at a collision with a metal were 1.6 decades off, too high in 12, which passes (rev-vdW-DF2 was 1.0 decades off, too high in 10, and passes). The 43 full layers' densities were 27% off, which misses. On metals the outcome was right for 42 of 43 molecules that react on heating, and 18 of 27 that leave whole, which misses. Another 5 of its slowest cases hadn't ended. No rate was checked for a precursor of Mo, Ru or Hf, on a native oxide, or for any precursor on a layer. The SiO₂ slab isn't in its lowest form. The values here count from the slab as it was prepared, unless they say otherwise.", "definitions": "Energies are electronic ones, in eV, with no zero-point term. A binding energy, a top and a reaction energy count from the surface and the molecule apart, and are negative where they lie lower. A reaction's top is its highest saddle, or what stands in for one, and its products may lie higher still. Its barrier is that top above the whole molecule's bound state, as it's given. No barrier was searched between that state and the gas or a path's start, so the desorption barrier is taken as the binding's size. A reaction's values are those of the site where its path was followed, and its product may lie lower at another. A table of the fastest reaction's rates takes each method's own fastest at each temperature. A star marks what is bound to the surface, and ·H a molecule or ligand that has taken up a hydrogen.", "rates": {"about": "Rates are by transition-state theory, from each named method's energies on r²SCAN+rVV10's structures, with a value for each temperature. The spread is the range of the methods' logarithms. rev-vdW-DF2 and optB88-vdW are close kin, so their agreement shows little. Gases are ideal, with their translation, rigid rotation, symmetry number and spin. Calculated vibrations are r²SCAN+rVV10's harmonic ones, of the whole molecule and of the surface's light atoms that it engages. A small imaginary one counts as real, and any under 50 cm⁻¹ is raised to that. Every site is taken to cover 0.2 nm², to match the calculated one, to ignore its neighbours and to trap each molecule that strikes it while it's empty. Desorption follows from that by detailed balance. “At once” marks a constant over kT/h, about 10¹³ s⁻¹, where this theory fails and no spread is given. A reaction's rate is how fast an unreacted site is converted for good, if that were its only reaction. A product can fall back until its by-product leaves, or until a further step uses it up, which is assumed to take a second. Only the time that a site spends unreacted is counted, so a rate can exceed that step's. The rate includes the wait for a molecule, so it can't exceed the collisions, and methods that all reach that limit may still differ on the barrier. Tunnelling, other conformers and a weakly bound molecule's free gliding are left out, so the spread isn't the whole error. These are single steps on an ideal face, and not rates of growth.", "celsius": [150, 250, 350], "pressures_Pa": {"precursor": 10}}, "surfaces": {"TiN(100)": {"is": "bare TiN(100)", "work_function_eV": {"r²SCAN+rVV10": 2.79}}, "SiO₂": {"is": "amorphous SiO₂ with 4.1 OH per nm²", "note": "This is one patch of 1.5 nm² of one glass, whose sites differ from each other and from other patches'. It has strained small rings, and hollows about 5 Å deep.", "slab's_band_edges_from_the_vacuum_eV": {"r²SCAN+rVV10": {"highest_filled": -8.15, "lowest_empty": -1.93}, "HSE06-D3(BJ)": {"highest_filled": -9.09, "lowest_empty": -1.75}}}}, "precursor_on_the_clean_surfaces": {"TiN(100)": {"cell": "1.16 nm², 104 atoms before the gas, 3×3 k-points and 510 eV", "whole_molecule": {"held_by": "1 bond between its Hf and the face's N and 4 bonds between its Cl and the face's Ti", "shortest_distances_Å": {"its Hf to the face's N": 2.02, "its Cl to the face's Ti": 2.61}, "its_most_stretched_bond": "Hf–Cl, by 7%", "bader_charge_of_the_bound_molecule_e": -0.6, "binding_energy_eV": {"r²SCAN+rVV10": -3.68, "rev-vdW-DF2": -3.2, "optB88-vdW": -3.35, "spread": "0.48 eV (13%)"}, "vibrations": "calculated", "desorption": {"log10_prefactor_per_second_at_250_C": 18.3, "log10_rate_constant_per_second": {"r²SCAN+rVV10": [-24.1, -16.0, -10.5], "rev-vdW-DF2": [-18.4, -11.3, -6.6], "optB88-vdW": [-20.2, -12.8, -7.8], "spread": [5.7, 4.7, 3.9]}}}, "fastest_reaction_by_r²SCAN+rVV10_at_250_C": {"equation": "HfCl₄ → HfCl₃* + Cl*", "doubts": ["Some of these results are doubtful; see the notes after them."], "sort": "scission of its Hf–Cl bond", "lengths_at_its_top_Å": {"Hf–Cl, parting": 3.93}, "bader_charge_of_the_gas's_atoms_at_its_end_e": -0.65, "barrier_eV": {"r²SCAN+rVV10": 1.63, "rev-vdW-DF2": 1.53, "optB88-vdW": 1.51, "spread": "0.12 eV (7%)"}, "top_eV": {"r²SCAN+rVV10": -2.05, "rev-vdW-DF2": -1.67, "optB88-vdW": -1.84, "spread": "0.38 eV (19%)"}, "reaction_energy_eV": {"r²SCAN+rVV10": -2.14, "rev-vdW-DF2": -1.76, "optB88-vdW": -1.93, "spread": "0.38 eV (18%)"}, "vibrations": "calculated", "log10_prefactor_per_second_at_250_C": 13.5, "notes_on_the_results": {"doubts": ["By r²SCAN+rVV10 at 250 °C its product mostly falls back, so its rate rests on the assumed further step, and would be higher if that is quicker."]}}, "log10_rate_of_the_fastest_reaction_per_site_per_second": {"r²SCAN+rVV10": [-16.9, -13.4, -11.0], "rev-vdW-DF2": [-15.7, -12.4, -10.2], "optB88-vdW": [-15.5, -12.2, -10.0], "spread": [1.4, 1.2, 1.0]}}, "SiO₂": {"cell": "1.45 nm², 101 atoms before the gas, 1×1 k-points and 540 eV", "whole_molecule": {"held_by": "2 bonds between its Hf and the face's O and 2 hydrogen bonds between its Cl and the face's H", "shortest_distances_Å": {"its Hf to the face's O": 2.32, "its Cl to the face's H": 2.36}, "its_most_stretched_bond": "Hf–Cl, by 6%", "bader_charge_of_the_bound_molecule_e": -0.04, "binding_energy_eV": {"r²SCAN+rVV10": -1.32, "rev-vdW-DF2": -1.03, "optB88-vdW": -1.28, "HSE06-D3(BJ)": -1.36, "ωB97M-V": -1.44, "spread": "0.41 eV (31%)"}, "vibrations": "calculated", "desorption": {"log10_prefactor_per_second_at_250_C": 17.4, "log10_rate_constant_per_second": {"r²SCAN+rVV10": [3.0, 5.7, 7.6], "rev-vdW-DF2": [6.4, 8.5, 9.9], "optB88-vdW": [3.5, 6.2, 8.0], "HSE06-D3(BJ)": [2.5, 5.4, 7.3], "ωB97M-V": [1.6, 4.6, 6.7], "spread": [4.8, 3.9, 3.2]}}}, "fastest_reaction_by_r²SCAN+rVV10_at_250_C": {"equation": "O–H* + HfCl₄ → O–HfCl₃* + HCl", "sort": "exchange of its Cl with the face's O–H", "lengths_at_its_top_Å": {"O–H, parting": 1.39, "H–Cl, forming": 1.43, "Hf–O, forming": 2.1}, "barrier_eV": {"r²SCAN+rVV10": 0.59, "rev-vdW-DF2": 0.57, "optB88-vdW": 0.59, "HSE06-D3(BJ)": 0.63, "ωB97M-V": 0.72, "spread": "0.15 eV (25%)"}, "top_eV": {"r²SCAN+rVV10": -0.73, "rev-vdW-DF2": -0.47, "optB88-vdW": -0.69, "HSE06-D3(BJ)": -0.73, "ωB97M-V": -0.72, "spread": "0.26 eV (36%)"}, "reaction_energy_with_the_by_product_in_the_gas_eV": {"r²SCAN+rVV10": -0.56, "rev-vdW-DF2": -0.43, "optB88-vdW": -0.59, "HSE06-D3(BJ)": -0.66, "ωB97M-V": -0.67, "spread": "0.24 eV (43%)"}, "desorption_barrier_of_the_by_product_eV": {"r²SCAN+rVV10": 0.5, "rev-vdW-DF2": 0.4, "optB88-vdW": 0.49, "HSE06-D3(BJ)": 0.43, "ωB97M-V": 0.49, "spread": "0.10 eV (20%)"}, "vibrations": "calculated", "log10_prefactor_per_second_at_250_C": 12.5}, "log10_rate_of_the_fastest_reaction_per_site_per_second": {"r²SCAN+rVV10": [4.2, 4.1, 4.0], "rev-vdW-DF2": [4.1, 3.7, 3.1], "optB88-vdW": [4.2, 4.1, 4.0], "HSE06-D3(BJ)": [4.2, 4.1, 4.0], "ωB97M-V": [4.1, 4.1, 4.0], "spread": [0.1, 0.4, 0.9]}}}, "comparison": {"about": "These are calculated steps on ideal slabs, and no forecast of whether or where a film grows, even where the methods agree. A rule that we built on such steps called 22 of 50 published cases of selective deposition rightly (44%), where always saying “no selectivity” gets 25. What follows comes from the same states as the rates above. The precursor's uptake is how often an empty site gains it for at least a second. Where the bound molecule stays that long, every collision is assumed to count, less any that a calculated saddle before that state turns back. Otherwise it's the collisions times the chance of its likeliest reaction that leaves its central atom there. It has a range where a product can fall back or carry that atom off, or where the whole molecule, if it ignored its neighbours, would fill most sites but leaves within a second, as the further step that uses that state up takes a second or no time. Where r²SCAN+rVV10 has a by-product leave within that second, its calculated exit is the further step, and gives no range.", "log10_of_the_precursor's_uptake_on_TiN(100)_over_that_on_SiO₂": {"r²SCAN+rVV10": [0.0, 0.0, 0.0], "rev-vdW-DF2": [0.1, 0.4, 1.0], "optB88-vdW": [0.0, 0.0, 0.1], "spread": [0.1, 0.4, 1.0]}, "at_250_C": "By r²SCAN+rVV10, on TiN(100) the precursor binds by 3.7 eV and stays, and is assumed to be taken up at every collision, which is an upper limit, as any barrier on its way in is left out. On SiO₂ the precursor is taken up by reacting (O–H* + HfCl₄ → O–HfCl₃* + HCl), at about 10^4 s⁻¹. Its calculated uptake is within tenfold on the two by all 3 methods. It's over 1 s⁻¹ on both by all 3 methods."}, "run_times": {"about": "Measured hours of all the calculations that this pair draws on, most of which other records share. A card is a GPU.", "programs": ["dft", "dft", "PET-MAD-S 1.6.0", "simple-dftd3 1.7"], "r²SCAN+rVV10": {"core_hours": 77.03}, "rev-vdW-DF2": {"core_hours": 14.12}, "optB88-vdW": {"core_hours": 8.18}, "HSE06-D3(BJ)": {"core_hours": 0.09, "card_hours": 0.02}, "ωB97M-V": {"core_hours": 0.2, "card_hours": 0.05}, "searches, and other runs": {"core_hours": 50.44, "card_hours": 0.03}}}